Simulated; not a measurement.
{"material": "amorphous SiO₂/largely crystalline HfO₂ with an oxide layer of 75% Nb and 25% Y", "family": "dipole layers between amorphous silica and largely crystalline hafnia", "design": {"dopant": "Y", "codopant": "Nb", "share": 75}, "added_cations_1e14_per_cm2": {"Nb": 5.44, "Y": 1.81}, "method": "Learned potentials made this structure. NEP89 quenched the two films, and PET-MAD relaxed them, and then, with every mass set to 25 u, melted the middle of the stack at 5000 K, held it at 3200 K for 4.5 ps, cooled it to 1400 K in 9 ps and then to 100 K, and relaxed it. r²SCAN at 500 eV (PAW, Γ point, dipole correction) then relaxed it for up to 12 steps, towards 0.12 eV/Å. Atoms tagged 0 stayed where the potentials put them, and those tagged 2 moved as one body. The undoped stacks' and crystalline oxides' values were calculated beforehand in the DFT code, with the same PAW files. A threshold shift is the vacuum step of a blank, which is the same stack with a layer of HfO₂, less this stack's.", "check_against_measurements": "This method missed its check: for six elements, differences between mean shifts were 0.32 V off, where 0.25 was allowed and predicting no change gives 0.44. That supports a large change's direction, and not its size. The other quantities are unchecked. No measured shift was compared for Nb. Measured with Y alone, in other stacks: −0.14 V for 0.1 nm of its oxide, and −0.22 V for 0.7 nm (Zheng et al., IEEE Transactions on Electron Devices, 2022).", "limits": "There is no silicon channel, gate metal or fixed charge, and the layer was put at the interface by hand. The potentials have no explicit long-range electrostatics. PET-MAD's energies favour large dipoles more than r²SCAN's do, so it probably exaggerates differences between layers. The slab's free faces can set its gap. The melt's height is fixed by an assumed volume for each oxide, which the added thickness mostly repeats.", "note": "This is one small glass. Its step scatters from glass to glass by 0.6 to 1.2 V, depending on the layer, so only the mean of many is a prediction. A state's shares are as the DFT code divides it among the atoms, and another division would give other shares.", "zero_of_the_shifts": "The blank only adds HfO₂ to HfO₂, which should shift nothing, yet its vacuum step lies 0.26 ± 0.05 V from that of the stack with no layer, for an unknown cause. So the zero of these shifts is unsure by about that much, and those from the blank were mostly more negative than the measured ones. This layer's mean shift is negative from the blank and positive from the stack with no layer, so the calculation doesn't show which way it moves a threshold.", "threshold_shift_of_all_cells_V": {"mean": -0.268, "standard_error": 0.062, "cells": 126, "mean_from_the_stack_with_no_layer": 0.007}, "r2SCAN": {"vacuum_step_hafnia_less_silica_eV": -0.079, "slab_gap_eV": 2.897, "highest_filled_state_shares": {"O": 0.94, "Si": 0.0, "Hf": 0.05, "Nb": 0.0, "Y": 0.0}, "lowest_empty_state_shares": {"O": 0.32, "Si": 0.03, "Hf": 0.0, "Nb": 0.65, "Y": 0.0}, "threshold_shift_V": -1.548, "largest_force_left_eV_per_angstrom": 0.091, "dopants": {"Nb": {"effective_coordination_number": 4.64, "oxygen_bond_angstrom": 1.932, "share_of_its_oxygens_on_Si": 0.25, "share_of_its_oxygens_on_Hf": 0.54}, "Y": {"effective_coordination_number": 5.06, "oxygen_bond_angstrom": 2.249, "share_of_its_oxygens_on_Si": 0.5, "share_of_its_oxygens_on_Hf": 0.2}}, "Si_O_Si_bridges": 43, "oxygens_on_one_Si": 10, "O_O_bonds": 0}, "structure_from_the_learned_potentials": {"cell_angstrom": [10.5, 10.5, 30.0], "elements": "O O O Si O Si Si Si O O O O O O Si O Si Si O O O O O O Si O Si O O Si Si Si O Si O O O Si Si O O O O O O O O Si O O O Si O Si O O O O O O Si O Si O Si O Si O Si O Si O O O O O O O Hf O O O O O O Hf Hf Hf O Hf O Hf O O Hf O O O O O O O O O O Hf O O Hf O O O O Hf O Hf Hf O O O O Hf O Hf O O Hf O O O Hf Hf O O Hf Hf Hf Hf O Hf Hf O O Hf O O O O Nb Nb Nb O Nb Nb O O O O Y Nb O O O O O O O Y O O", "tags": "10100011111111100111100011000101010111110011101110101110000000100111000011211211212212221111122212121121122211221111222221211221111121222221222111111111111111111111111111", "positions_angstrom": [[6.164, 7.671, 11.594], [4.009, 0.845, 5.98], [0.692, 3.045, 14.831], [4.506, 9.771, 6.095], [3.148, 3.468, 6.448], [2.521, 4.906, 7.044], [3.694, 4.974, 9.996], [8.332, 2.996, 9.321], [4.097, 0.864, 13.94], [2.932, 10.066, 18.487], [0.672, 2.794, 12.263], [0.021, 9.553, 12.54], [2.675, 5.727, 11.005], [8.754, 9.659, 14.595], [4.236, 0.14, 15.445], [4.399, 2.02, 8.34], [7.486, 9.611, 6.287], [4.991, 2.337, 9.842], [5.938, 5.944, 15.355], [4.703, 1.281, 11.137], [7.794, 9.749, 12.142], [7.993, 0.663, 6.145], [10.472, 0.589, 6.53], [8.596, 8.468, 5.872], [6.399, 9.317, 11.516], [7.728, 6.108, 10.263], [9.773, 7.464, 6.428], [3.448, 8.718, 5.384], [9.188, 4.302, 8.558], [4.058, 0.385, 12.381], [3.411, 1.947, 7.043], [8.904, 6.878, 11.106], [0.634, 7.739, 5.539], [1.533, 3.459, 13.48], [2.069, 1.305, 7.701], [2.612, 10.183, 11.995], [9.128, 1.272, 12.95], [9.085, 10.155, 13.103], [2.528, 6.176, 12.569], [6.625, 2.786, 9.578], [2.666, 6.396, 6.336], [0.243, 10.16, 8.926], [9.143, 8.274, 10.295], [3.881, 3.422, 10.322], [3.934, 6.134, 13.374], [9.349, 5.873, 6.356], [6.071, 9.808, 10.025], [1.441, 9.016, 11.916], [1.209, 8.438, 10.4], [8.902, 1.745, 8.424], [4.909, 1.043, 16.672], [9.834, 4.478, 7.069], [5.181, 5.443, 10.461], [9.54, 2.681, 12.293], [1.336, 5.16, 13.237], [1.863, 9.152, 7.224], [10.144, 7.732, 8.005], [6.03, 9.548, 5.514], [9.42, 3.087, 6.264], [0.948, 4.583, 7.218], [9.185, 1.55, 6.824], [3.348, 5.159, 8.401], [6.206, 6.62, 10.313], [7.209, 9.273, 7.85], [2.166, 7.961, 6.11], [8.933, 2.881, 10.81], [10.446, 8.622, 9.367], [10.243, 6.06, 11.406], [1.078, 0.036, 7.586], [4.611, 9.432, 7.693], [5.838, 8.989, 8.648], [5.655, 7.423, 9.036], [8.619, 6.108, 18.761], [8.399, 6.958, 12.706], [1.681, 4.347, 24.564], [2.656, 5.411, 15.722], [5.938, 7.81, 21.004], [4.12, 0.838, 24.613], [9.857, 0.89, 19.315], [8.326, 4.41, 20.674], [1.716, 2.6, 22.607], [5.16, 9.648, 12.501], [1.68, 0.847, 24.56], [6.932, 7.841, 24.564], [0.581, 0.94, 20.936], [5.557, 4.341, 23.09], [0.309, 4.344, 23.088], [8.226, 6.09, 24.188], [3.523, 2.577, 19.035], [7.289, 2.571, 20.499], [6.065, 2.422, 18.822], [2.054, 6.158, 20.522], [3.083, 5.599, 18.506], [4.122, 4.34, 24.614], [5.557, 0.839, 23.091], [9.37, 0.843, 24.616], [4.975, 9.216, 15.256], [1.718, 9.592, 22.606], [2.64, 10.345, 15.839], [9.373, 4.342, 24.614], [7.723, 0.921, 16.677], [0.537, 7.844, 20.967], [9.689, 2.595, 22.798], [0.793, 2.59, 18.909], [0.556, 4.348, 20.875], [8.224, 9.59, 24.189], [9.694, 9.595, 22.8], [4.441, 2.59, 22.8], [7.054, 9.556, 20.426], [5.812, 0.894, 20.928], [6.967, 6.092, 22.605], [9.692, 6.092, 22.795], [0.644, 6.281, 18.993], [4.619, 4.244, 19.156], [5.817, 4.287, 20.848], [9.822, 4.398, 19.254], [8.223, 2.592, 24.191], [4.442, 9.589, 22.798], [6.968, 9.586, 22.607], [6.932, 4.344, 24.561], [1.682, 7.84, 24.558], [4.612, 0.777, 19.136], [1.718, 6.088, 22.602], [9.806, 7.897, 19.23], [0.351, 0.83, 17.129], [4.442, 6.09, 22.798], [0.306, 0.845, 23.09], [5.843, 9.763, 18.908], [3.175, 0.751, 20.713], [3.132, 4.415, 20.712], [2.108, 9.519, 20.55], [2.088, 2.587, 20.508], [9.374, 7.84, 24.61], [7.779, 4.145, 16.883], [0.309, 7.841, 23.086], [5.56, 7.839, 23.091], [2.973, 6.089, 24.186], [2.972, 2.591, 24.189], [4.122, 7.839, 24.614], [7.165, 6.195, 20.482], [2.974, 9.588, 24.188], [6.966, 2.59, 22.608], [6.929, 0.84, 24.561], [8.401, 9.391, 16.574], [0.42, 4.474, 17.255], [0.63, 9.581, 19.133], [2.73, 2.777, 16.522], [2.069, 7.827, 17.001], [1.015, 2.674, 16.705], [6.858, 5.768, 17.047], [9.743, 5.695, 13.392], [3.087, 7.826, 20.462], [1.82, 5.961, 17.186], [6.596, 2.408, 16.703], [8.595, 9.661, 18.741], [7.478, 7.614, 16.71], [10.197, 8.673, 17.033], [9.99, 6.261, 15.013], [4.37, 4.213, 15.012], [1.563, 9.652, 17.224], [8.374, 7.883, 20.601], [1.957, 7.699, 12.741], [5.998, 5.943, 18.771], [8.35, 0.792, 20.684], [6.149, 2.79, 15.017], [5.229, 4.19, 17.128], [3.086, 3.295, 13.507], [5.452, 7.591, 14.028], [9.027, 3.939, 13.234], [8.796, 2.617, 18.982]]}, "structure_after_r2SCAN": {"cell_angstrom": [10.5, 10.5, 30.0], "elements": "O O O Si O Si Si Si O O O O O O Si O Si Si O O O O O O Si O Si O O Si Si Si O Si O O O Si Si O O O O O O O O Si O O O Si O Si O O O O O O Si O Si O Si O Si O Si O Si O O O O O O O Hf O O O O O O Hf Hf Hf O Hf O Hf O O Hf O O O O O O O O O O Hf O O Hf O O O O Hf O Hf Hf O O O O Hf O Hf O O Hf O O O Hf Hf O O Hf Hf Hf Hf O Hf Hf O O Hf O O O O Nb Nb Nb O Nb Nb O O O O Y Nb O O O O O O O Y O O", "tags": "10100011111111100111100011000101010111110011101110101110000000100111000011211211212212221111122212121121122211221111222221211221111121222221222111111111111111111111111111", "positions_angstrom": [[6.365, 7.758, 11.54], [4.009, 0.845, 5.98], [0.858, 2.953, 14.348], [4.506, 9.771, 6.095], [3.148, 3.468, 6.448], [2.521, 4.906, 7.044], [3.781, 5.03, 9.965], [8.315, 3.021, 9.281], [4.137, 0.984, 13.738], [2.907, 10.031, 17.972], [0.74, 2.948, 11.831], [0.178, 9.706, 12.309], [2.78, 5.884, 10.885], [8.817, 9.668, 14.256], [4.173, 0.2, 15.199], [4.399, 2.02, 8.34], [7.486, 9.611, 6.287], [5.038, 2.4, 9.783], [6.181, 5.739, 14.831], [4.827, 1.337, 11.035], [7.972, 9.955, 11.834], [7.993, 0.663, 6.145], [10.472, 0.589, 6.53], [8.596, 8.468, 5.872], [6.543, 9.41, 11.426], [7.798, 6.111, 10.249], [9.773, 7.464, 6.428], [3.448, 8.718, 5.384], [9.188, 4.302, 8.558], [4.194, 0.419, 12.235], [3.411, 1.947, 7.043], [8.989, 6.868, 11.075], [0.634, 7.739, 5.539], [1.686, 3.483, 13.053], [2.069, 1.305, 7.701], [2.805, 10.151, 11.782], [9.319, 1.396, 12.857], [9.234, 10.284, 12.85], [2.668, 6.294, 12.457], [6.63, 2.868, 9.448], [2.666, 6.396, 6.336], [0.243, 10.16, 8.926], [9.229, 8.268, 10.291], [3.942, 3.479, 10.282], [4.085, 6.29, 13.205], [9.349, 5.873, 6.356], [6.052, 9.853, 9.97], [1.574, 9.062, 11.763], [1.333, 8.412, 10.274], [8.902, 1.745, 8.424], [4.878, 1.103, 16.377], [9.834, 4.478, 7.069], [5.276, 5.462, 10.465], [9.646, 2.803, 12.159], [1.493, 5.201, 13.011], [1.863, 9.152, 7.224], [10.144, 7.732, 8.005], [6.03, 9.548, 5.514], [9.42, 3.087, 6.264], [0.948, 4.583, 7.218], [9.185, 1.55, 6.824], [3.348, 5.159, 8.401], [6.286, 6.653, 10.308], [7.209, 9.273, 7.85], [2.166, 7.961, 6.11], [8.816, 2.95, 10.795], [10.504, 8.612, 9.343], [10.328, 6.028, 11.305], [1.078, 0.036, 7.586], [4.611, 9.432, 7.693], [5.838, 8.989, 8.648], [5.655, 7.423, 9.036], [8.482, 6.164, 18.067], [8.607, 7.005, 12.698], [1.644, 4.377, 24.009], [2.733, 5.29, 15.323], [5.889, 7.856, 20.453], [4.083, 0.868, 24.059], [9.845, 0.89, 18.806], [8.276, 4.477, 20.048], [1.68, 2.63, 22.052], [5.362, 9.756, 12.456], [1.643, 0.877, 24.005], [6.896, 7.871, 24.01], [0.562, 0.952, 20.406], [5.521, 4.371, 22.536], [0.273, 4.374, 22.534], [8.189, 6.12, 23.634], [3.537, 2.613, 18.561], [7.275, 2.596, 19.968], [6.068, 2.456, 18.319], [1.975, 6.155, 19.936], [2.919, 5.586, 17.981], [4.086, 4.37, 24.06], [5.521, 0.869, 22.537], [9.334, 0.873, 24.061], [4.892, 9.271, 15.078], [1.682, 9.622, 22.051], [2.546, 10.443, 15.407], [9.337, 4.372, 24.059], [7.719, 0.896, 16.241], [0.508, 7.838, 20.404], [9.652, 2.625, 22.244], [0.805, 2.52, 18.376], [0.498, 4.363, 20.28], [8.187, 9.62, 23.635], [9.657, 9.625, 22.246], [4.404, 2.62, 22.246], [7.031, 9.584, 19.895], [5.796, 0.922, 20.381], [6.931, 6.122, 22.05], [9.655, 6.122, 22.24], [0.525, 6.267, 18.391], [4.517, 4.335, 18.656], [5.768, 4.343, 20.31], [9.768, 4.406, 18.66], [8.186, 2.622, 23.636], [4.406, 9.619, 22.243], [6.932, 9.616, 22.052], [6.896, 4.374, 24.006], [1.645, 7.87, 24.003], [4.599, 0.794, 18.604], [1.682, 6.118, 22.047], [9.78, 7.9, 18.702], [0.276, 0.762, 16.619], [4.406, 6.12, 22.243], [0.27, 0.875, 22.536], [5.848, 9.784, 18.36], [3.151, 0.751, 20.177], [3.081, 4.448, 20.219], [2.106, 9.511, 20.019], [2.078, 2.587, 19.984], [9.337, 7.87, 24.056], [7.838, 4.098, 16.475], [0.273, 7.871, 22.531], [5.524, 7.869, 22.536], [2.937, 6.119, 23.632], [2.936, 2.621, 23.635], [4.086, 7.869, 24.06], [7.072, 6.241, 19.945], [2.937, 9.618, 23.634], [6.929, 2.62, 22.053], [6.893, 0.87, 24.006], [8.318, 9.391, 16.18], [0.392, 4.348, 16.724], [0.605, 9.575, 18.619], [2.781, 2.699, 16.116], [2.052, 7.821, 16.393], [1.07, 2.568, 16.242], [6.884, 5.721, 16.63], [9.993, 5.77, 13.314], [3.046, 7.806, 19.908], [1.663, 5.957, 16.549], [6.676, 2.421, 16.313], [8.561, 9.663, 18.27], [7.251, 7.687, 16.011], [10.108, 8.598, 16.59], [10.522, 6.281, 14.94], [4.521, 4.206, 14.54], [1.505, 9.596, 16.745], [8.335, 7.862, 20.054], [1.96, 7.754, 12.661], [5.89, 6.034, 18.255], [8.331, 0.821, 20.161], [6.212, 2.738, 14.616], [5.296, 4.25, 16.664], [3.236, 3.347, 12.984], [5.722, 7.681, 14.033], [9.218, 4.058, 13.151], [8.79, 2.605, 18.457]]}, "run_times": ["melt and quench of 2 cells with the learned potential PET-MAD, 64 runs (170 atoms): 3,307 to 7,091 s each on 4 vCPUs (AMD EPYC, Intel Xeon).", "r²SCAN relaxation, 127 runs (170 atoms): 112 to 1,051 s each on 16 vCPUs (AMD EPYC, Intel Xeon).", "HSE06 single point, 4 runs (170 atoms): 429 to 949 s each on 16 vCPUs (AMD EPYC, Intel Xeon)."]}